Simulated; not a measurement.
{"formula": "Ge3Si13", "space_group": "P1", "property": "Pockels effect", "method": {"name": "r²SCAN perturbation theory for χ⁽²⁾, the Raman tensors, the Born charges and the vibrations at Γ, in a clamped cell at 0 K and at low optical frequency", "program": "The DFT code, with our own scripts for combining those by Veithen, Gonze and Ghosez's formula", "known_error": "In our tests on three crystals whose gaps in r²SCAN are under 1.5 eV, CdSe's r was 0.9 times the measured one, GaAs's 1.4 times, and CuCl's had the wrong sign."}, "notes": ["r is in Voigt's notation, with x along a and y in the plane of a and b. Symmetry gives the entries that aren't listed, and all change sign in the inverted crystal.", "Each largest value is over all polarisations of the light and directions of the field. The field's sense, which isn't given, is the one that makes r positive, and its parts' signs follow that.", "A field E changes the refractive index n by −n³rE/2.", "A direction in square brackets is a lattice vector's.", "The electrons' and the ions' parts are given for the six largest entries only."], "structure": {"cell": {"a": 6.714, "b": 8.667, "c": 12.257, "alpha": 106.43, "beta": 90, "gamma": 104.97}, "sites": [["Ge", "1a", 0, 0, 0], ["Ge", "1a", 0.0032, 0.497, 0.2536], ["Ge", "1a", 0.1283, 0.8701, 0.1274], ["Ge", "1a", 0.1905, 0.0639, 0.3193], ["Ge", "1a", 0.3793, 0.6246, 0.8759], ["Ge", "1a", 0.8143, 0.4341, 0.9385], ["Si", "1a", 0.0653, 0.1853, 0.6891], ["Si", "1a", 0.0655, 0.6875, 0.4431], ["Si", "1a", 0.13, 0.3708, 0.8758], ["Si", "1a", 0.1901, 0.5599, 0.5647], ["Si", "1a", 0.2516, 0.7503, 0.7496], ["Si", "1a", 0.2558, 0.2512, 0.0017], ["Si", "1a", 0.3173, 0.9346, 0.4436], ["Si", "1a", 0.3197, 0.4359, 0.189], ["Si", "1a", 0.3789, 0.1247, 0.6286], ["Si", "1a", 0.4431, 0.3147, 0.3156], ["Si", "1a", 0.4449, 0.8107, 0.0662], ["Si", "1a", 0.5025, 0.9987, 0.7522], ["Si", "1a", 0.5033, 0.4998, 0.5024], ["Si", "1a", 0.5612, 0.1819, 0.9396], ["Si", "1a", 0.566, 0.6866, 0.1912], ["Si", "1a", 0.6273, 0.3732, 0.626], ["Si", "1a", 0.6268, 0.8721, 0.3786], ["Si", "1a", 0.6854, 0.0616, 0.0664], ["Si", "1a", 0.6932, 0.5614, 0.8108], ["Si", "1a", 0.7492, 0.2452, 0.2538], ["Si", "1a", 0.7527, 0.7488, 0.5031], ["Si", "1a", 0.8139, 0.937, 0.6888], ["Si", "1a", 0.8719, 0.123, 0.3798], ["Si", "1a", 0.8734, 0.6217, 0.1282], ["Si", "1a", 0.9395, 0.8102, 0.8105], ["Si", "1a", 0.9394, 0.3113, 0.5655]], "relaxed_in": "r²SCAN", "starting_structure": "a calculated one from the Open Quantum Materials Database"}, "values": {"largest_r_pm_per_V": 0.02, "largest_n3r_pm_per_V": 0.9, "largest_n3r_over_the_permittivity_along_the_field_pm_per_V": 0.07, "of_the_largest_r": {"light_polarised": "along [011]", "field": "at θ = 20° from z and φ = 107° from x", "electrons_part_pm_per_V": 0.03, "ions_part_pm_per_V": -0.01, "clamped_permittivity_along_the_field": 12.2}, "r_pm_per_V": {"r33": 0.02, "r22": 0.01, "r11": -0.01, "r43": 0.01, "r32": 0.01, "r13": 0.0, "r51": 0.0, "r21": 0.0, "r62": 0.0, "r61": 0.0, "r12": 0.0, "r53": 0.0, "r23": 0.0, "r31": 0.0, "r42": 0.0, "r63": 0.0, "r41": 0.0, "r52": 0.0}, "electrons_parts_pm_per_V": {"r33": 0.02, "r22": 0.01, "r11": 0.0, "r43": 0.01, "r32": 0.01, "r13": 0.0}, "ions_parts_pm_per_V": {"r33": 0.0, "r22": 0.0, "r11": -0.01, "r43": 0.0, "r32": -0.01, "r13": 0.0}, "refractive_indices_for_light_polarised": {"at θ = 77° from z and φ = 165° from x": 3.494, "at θ = 39° from z and φ = 58° from x": 3.494, "at θ = 54° from z and φ = −96° from x": 3.495}}, "ground_state": {"method": "r²SCAN", "program": "dft", "energy_above_hull_meV_per_atom": 5, "magnetic_order": "none"}, "notes_on_the_results": {"notes": ["The electrons' response keeps r²SCAN's own gap, which is about 0.8 eV on its k-mesh, though a mesh can miss the band edges. The cell is clamped, as above its acoustic resonances, so the part that a piezoelectric strain adds is left out.", "The product n³r is largest for about the same light and field as r.", "The ratio of n³r to the clamped permittivity along the field is largest for about the same light and field as r.", "The remaining notes are on the crystal's structure and ground state.", "At its size, the gap in r²SCAN is typically 20 to 40% too narrow, by our tests, and can be under half the real one."]}, "run_times": {"this_property": ["r²SCAN DFPT Raman tensors and χ⁽²⁾ with their ground state (32 atoms, 24 k-points, 168-point k-mesh for the density and further k-points of its own for the field's response): 62 min on 16 vCPUs (AMD EPYC).", "r²SCAN DFPT Γ-point phonons, permittivity and Born charges with their ground state (32 atoms, 40 k-points, 140-point k-mesh for the density and further k-points of its own for the field's response): 8.8 min on 16 vCPUs (AMD EPYC).", "Together these used 19 vCPU-hours."]}}